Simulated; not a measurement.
{"formula": "Zn3Te2Se", "space_group": "Cc", "property": "point defect", "of": {"defect": "Te on Zn's site", "site": ["Zn", "4a", 0.0268, 0.4165, 0.0199]}, "method": {"name": "HSE06 supercell at one k-point, with the atoms held where r²SCAN+rVV10 left them after a search in PBEsol, and corrected for its size", "program": "VASP 6.6.1, with our DFT code for the band gap and the permittivities, and pydefect 0.10.1 for the correction", "known_error": "This sort of defect wasn't checked systematically, but donors' levels deeper than 0.1 eV were 0.3 eV from measured ones on average, and anion vacancies' 0.5 eV."}, "notes": ["Charges from +4 to −2 were calculated, in a supercell of 48 atoms whose images lie 11.1 Å apart. There, at one mean-value k-point, away from Γ, VASP relaxed 25 defect structures with PBEsol, and then, with r²SCAN+rVV10, the best at each charge that the defect held. A relaxation stops, often at its first step in the second functional, once it is predicted to gain under 4 meV more in the first or 8 meV in the second, and that gain is counted. One that runs out of steps may have up to 50 meV left. The size correction (after Kumagai and Oba) uses a static permittivity of 10.1 to 10.2 by axis. Of three sites it is on the one that is lowest at a charge of +4, by 0.02 and 0.17 eV in PBEsol. Its other charges were started only there, and on another site its levels may differ.", "Only the nearest neighbours are listed, so longer bonds may be left out.", "The remaining notes are on the crystal's structure and ground state.", "The gap in r²SCAN+rVV10 is typically 20 to 30% too narrow, by our tests.", "With spin–orbit coupling a gap in r²SCAN+rVV10 is usually too narrow, so it needn't be nearer the real one than the gap without."], "caution": "Some of these results are doubtful; see the notes after them.", "values": {"host_band_gap_eV": 2.23, "stable_charges": [2, 1, 0, -1, -2], "transition_levels": [{"charges": "+2/+1", "above_valence_band_eV": 0.24, "below_conduction_band_eV": 1.99}, {"charges": "+1/0", "above_valence_band_eV": 0.69, "below_conduction_band_eV": 1.54}, {"charges": "0/-1", "above_valence_band_eV": 1.48, "below_conduction_band_eV": 0.74}, {"charges": "-1/-2", "above_valence_band_eV": 1.66, "below_conduction_band_eV": 0.57}]}, "structure": {"cell": {"a": 7.269, "b": 12.589, "c": 7.265, "beta": 109.43}, "sites": [["Zn", "4a", 0, 0.0751, 0], ["Zn", "4a", 0.0044, 0.2396, 0.5187], ["Zn", "4a", 0.0268, 0.4165, 0.0199], ["Te", "4a", 0.3847, 0.0846, 0.1374], ["Te", "4a", 0.3854, 0.253, 0.6371], ["Se", "4a", 0.3853, 0.42, 0.1382]], "relaxed_in": "r²SCAN+rVV10", "starting_structure": "a calculated one from the Alexandria database"}, "ground_state": {"method": "r²SCAN+rVV10", "program": "our DFT code", "energy_above_hull_meV_per_atom": 13, "magnetic_order": "none"}, "notes_on_the_results": {"notes": ["VASP then ran HSE06 on five of the defect's structures and on the perfect cell, with the atoms held. Those are the states that were stable in r²SCAN or might become so, and the hybrid hasn't tested any other charge. The valence-band top is the perfect cell's highest level, moved by r²SCAN's step from its k-point to the true top, and the gap of 2.2 eV is HSE06's by our DFT code. These values leave out spin–orbit coupling, which narrows the ground state's gap by 0.21 eV.", "As the Fermi level rises through the gap, the defect's charge goes from +2 to +1, then 0, then −1, then −2. (+2/+1) lies 0.24 eV above the valence-band top and 1.99 eV below the conduction-band bottom. (+1/0) lies 0.69 eV above the valence-band top and 1.54 eV below the conduction-band bottom. (0/−1) lies 1.48 eV above the valence-band top and 0.74 eV below the conduction-band bottom. (−1/−2) lies 1.66 eV above the valence-band top and 0.57 eV below the conduction-band bottom.", "Counting from the valence-band top, the study from r²SCAN+rVV10's energies, in the same gap, has (+2/+1) at 0.18 eV; (+1/0) at 0.76 eV; (0/−1) at 1.32 eV; (−1/−2) at 1.66 eV.", "At a charge of +2, it has 1 Se at 2.82 Å and 3 Te at 2.91 Å, where Zn had 1 Se at 2.46 Å and 3 Te at 2.62 Å. At a charge of +1, with one unpaired electron and 84% of the atoms' spin on two Te, it has 1 Se at 2.78 Å and 3 Te at 2.88 to 3.30 Å, where Zn had 1 Se at 2.46 Å and 3 Te at 2.62 Å, and lies 0.6 Å off the site. At a charge of 0, it has 1 Se at 2.77 Å, 2 Te at 2.84 to 2.87 Å and 1 Zn at 3.35 Å, where Zn had 1 Se at 2.46 Å and 3 Te at 2.62 Å (of which 1 Te is now 3.57 Å away), and lies 1.0 Å off the site. At a charge of −1, with one unpaired electron and 50% of the atoms' spin on one Te, it has 1 Se at 2.66 Å, 1 Zn at 2.73 Å and 2 Te at 3.00 to 3.25 Å, where Zn had 1 Se at 2.46 Å and 3 Te at 2.62 Å (of which 1 Te is now 3.60 Å away), and lies 1.2 Å off the site, and one Se atom has moved 1.2 Å away from the defect's site. At a charge of −2, it has 2 Zn at 2.65 to 2.91 Å, 1 Se at 2.67 Å and 1 Te at 3.01 Å, where Zn had 1 Se at 2.46 Å and 3 Te at 2.62 Å (of which 2 Te are now 3.57 to 3.61 Å away), and lies 1.4 Å off the site, and one Se atom has moved 1.4 Å away from the defect's site.", "That near the valence-band top, and at so high a charge, (+2/+1) may not lie in the gap at all, given the error of the correction for the cell's size.", "The charge −1 is stable by only 0.09 eV, which is within this method's error, so it may not be stable at all."]}, "run_times": {"this_property": ["Our DFT code, r²SCAN single point, 2 runs (12 atoms): 22 s (5×5×5 k-mesh) and 29 s (36 k-points) on 4 vCPUs.", "Our DFT code, r²SCAN single point with band energies, 2 runs (12 atoms, 36 k-points): 11 s (bands at 83 k-points) and 11 s (bands at 19 k-points) on 16 vCPUs (AMD EPYC).", "Our DFT code, r²SCAN single point with band energies (12 atoms, 4×4×4 k-mesh, bands at 4 k-points): 25 s on 4 vCPUs (AMD EPYC).", "Our DFT code, HSE06 single point with band energies (12 atoms, 36 k-points, bands at 2 k-points): 2.5 min on 16 vCPUs (AMD EPYC).", "Our DFT code, r²SCAN DFPT Γ-point phonons, permittivity and Born charges with their ground state (12 atoms, 60 k-points, 5×5×5 k-mesh for the density and further k-points of its own for the field's response): 3.7 min on 16 vCPUs (AMD EPYC).", "pydefect, finite-size charge corrections, 29 runs: 2 to 4 s each on 4 vCPUs (AMD EPYC), summing to 60 s.", "Its runs, timed or not, include those on the perfect crystal, and the semilocal search for the defect's structures."]}}